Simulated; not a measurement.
{"formula": "CoMnS4", "space_group": "P2_1/c", "property": "plasma frequency and Fermi velocity", "method": {"name": "r²SCAN", "program": "The DFT code and BoltzTraP2 26.3.1", "known_error": "In our tests on 28 metals, its plasma frequencies missed the measured ones by 13% in the median and were mostly too high, most of all in the magnets Fe and FeSn, at 1.7 and 2.6 times the measured."}, "notes": ["BoltzTraP2 interpolated the bands from 732 irreducible k-points. The sums over the Fermi surface are at 300 K, without spin–orbit coupling. The plasma frequency is Drude's, unscreened. All electrons are taken to have one mean free path λ, which isn't calculated. Correlations that make electrons heavier are left out.", "These are the figures of the magnetic order that is given, and can change much with that order.", "The remaining notes are on the crystal's structure and ground state.", "Without a U, r²SCAN can turn an insulating sulfide or selenide with moments into a metal, as r²SCAN did GaV₄S₈ in our tests, though most such metals had no gap in HSE06 either.", "r²SCAN can give a metal moments that are too large, or that the real one lacks, and can choose the wrong order."], "values": {"plasma_frequency_eV": 1.39, "rms_fermi_velocity_1e5_m_per_s": 2.18, "resistivity_times_mean_free_path_1e-16_ohm_m2": 67.9, "lowest_plasma_frequency_eV": 1.22, "highest_plasma_frequency_eV": 1.5, "resistivity_times_mean_free_path_along_best_axis_1e-16_ohm_m2": 65.1, "resistivity_times_mean_free_path_along_worst_axis_1e-16_ohm_m2": 72.2, "spin_polarisation_of_current_percent": -18}, "structure": {"cell": {"a": 5.804, "b": 5.886, "c": 5.863, "beta": 90.15}, "sites": [["Co", "2a", 0, 0, 0], ["Mn", "2d", 0.5, 0, 0.5], ["S", "4e", 0.0941, 0.1079, 0.3933], ["S", "4e", 0.385, 0.5968, 0.4045]], "relaxed_in": "r²SCAN", "starting_structure": "a calculated one from the Alexandria database"}, "ground_state": {"method": "r²SCAN", "program": "dft", "energy_above_hull_meV_per_atom": 77, "magnetic_order": "ferrimagnetic"}, "notes_on_the_results": {"notes": ["The plasma frequency is 1.50 eV along c, 1.43 along b and 1.22 along a, with a root mean square of 1.39.", "The resistivity times λ is 65.1 × 10⁻¹⁶ Ω m² along c, 66.8 along a and 72.2 along b, with a harmonic mean of 67.9.", "The mean plasma frequency is 0.89 eV for the majority spin and 1.06 eV for the minority spin, which add in squares. In these sums the two spins have 0.22 and 0.04 states per eV and atom, with root-mean-square velocities of 1.52 and 4.24 × 10⁵ m/s. With one relaxation time, the current's spin polarisation is 18%, in favour of the minority spin."]}, "run_times": {"this_property": ["r²SCAN single point with band energies, 6 runs (12 atoms, 432 k-points, spin-polarised): from 18 s to 83 s (both of those: bands at 320 k-points) on 16 vCPUs, summing to 5.3 min.", "BoltzTraP2, band interpolation and Boltzmann transport, 3 runs (12 atoms, 6 bands): from 3 s (109 irreducible k-points) to 5 s (732 irreducible k-points) on 4 vCPUs (AMD EPYC), summing to 12 s.", "Together these used 85 vCPU-minutes."]}}